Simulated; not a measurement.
{"formula": "Na3AlS3", "space_group": "P2_1/c", "property": "Bader charges", "method": {"name": "r²SCAN, with Bader's analysis of the density", "program": "our DFT code", "known_error": "In our tests on over 100 crystals, our DFT code's and VASP's mean charges of an element differed by 0.01 e in the median, and by about 0.3 e at most, in perchlorates, where our DFT code's match a calculation with all the electrons."}, "notes": ["A Bader charge is not an oxidation state: in a salt it's usually smaller, and in an alloy it also counts how the atoms share the space.", "Our own script averages the atoms' charges, and gives any maximum of the density on a bond between two like atoms of a non-metal or metalloid to those atoms.", "The remaining notes are on the crystal's structure and ground state.", "The gap in r²SCAN is typically 20 to 30% too narrow, by our tests."], "structure": {"cell": {"a": 13.619, "b": 12.053, "c": 7.61, "beta": 98.96}, "sites": [["Na", "4e", 0.0133, 0.2481, 0.0014], ["Na", "4e", 0.1941, 0.5165, 0.5828], ["Na", "4e", 0.2403, 0.6937, 0.0375], ["Na", "4e", 0.2438, 0.1731, 0.4954], ["Na", "4e", 0.3662, 0.088, 0.8898], ["Na", "4e", 0.4742, 0.7363, 0.9207], ["Al", "4e", 0.0733, 0.5063, 0.1748], ["Al", "4e", 0.4347, 0.0216, 0.3197], ["S", "4e", 0.0974, 0.5041, 0.8817], ["S", "4e", 0.1228, 0.6664, 0.3003], ["S", "4e", 0.147, 0.1415, 0.8091], ["S", "4e", 0.371, 0.1848, 0.2376], ["S", "4e", 0.3877, 0.6097, 0.6202], ["S", "4e", 0.3957, 0.5323, 0.0898]], "relaxed_in": "r²SCAN", "starting_structure": "a measured one from the Crystallography Open Database"}, "values": {"mean_charges_e": {"Na": 0.86, "Al": 2.34, "S": -1.64}, "mean_basin_volumes_Å3": {"Na": 10.0, "Al": 5.1, "S": 39.7}}, "ground_state": {"method": "r²SCAN", "program": "our DFT code", "energy_above_hull_meV_per_atom": 0, "magnetic_order": "none"}, "run_times": {"this_property": ["Our DFT code, r²SCAN single point with Bader charges (56 atoms, 45 k-points): 48 s on 16 vCPUs (Intel Xeon)."]}}